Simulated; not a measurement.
{"formula": "Sn2(PO4)Cl", "space_group": "Ama2", "property": "band gap under pressure", "method": {"name": "r²SCAN, from cells of slightly less and more volume with the shape and atoms relaxed, at 0 K", "program": "dft", "known_error": "In our tests of r²SCAN on nine mostly stiff crystals without moments, the gap's dE/d ln V was on average 1.0 eV from the measured one and its dE/dP 7 meV per GPa, though a soft crystal's error per GPa can be many times that."}, "notes": ["The slopes leave out spin–orbit coupling, which can change them.", "The remaining notes are on the crystal's structure and ground state.", "The gap in r²SCAN is typically 20 to 30% too narrow, by our tests."], "caution": "Some of these results are doubtful; see the notes after them.", "values": {"gap_slope_with_pressure_meV_per_GPa": -30.5, "gap_slope_with_log_volume_eV": 0.95, "least_direct_gap_slope_with_log_volume_eV": 0.1, "hydrostatic_bulk_modulus_GPa": 31.1}, "structure": {"cell": {"a": 13.34, "b": 8.904, "c": 4.81}, "sites": [["Sn", "8c", 0.111, 0.1964, 0], ["P", "4b", 0.25, 0.3658, 0.4838], ["O", "4b", 0.25, 0.0404, 0.977], ["O", "4b", 0.25, 0.3133, 0.1748], ["O", "8c", 0.1546, 0.3076, 0.6228], ["Cl", "4a", 0, 0, 0.5882]], "relaxed_in": "r²SCAN", "starting_structure": "a calculated one from the Materials Project"}, "ground_state": {"method": "r²SCAN", "program": "dft", "energy_above_hull_meV_per_atom": 0, "band_gap_eV": 2.99, "band_gap_with_spin_orbit_eV": 2.95, "magnetic_order": "none"}, "notes_on_the_results": {"notes": ["With 2% less and more volume (steps of 0.02 in ln V), and the shape and atoms relaxed, the pressure changes by +0.67 and −0.58 GPa, which is a bulk modulus of 31.1 GPa. Each 1% of volume changes a by 0.62%, b by 0.09% and c by 0.29%.", "The r²SCAN gap changes by −19 meV when squeezed and by +19 meV when stretched, so dE/d ln V is 0.95 eV and dE/dP is −30.5 meV per GPa.", "The least direct gap changes by −2 meV when squeezed and by +2 meV when stretched, so its dE/d ln V is 0.10 eV and its dE/dP is −3.3 meV per GPa.", "A slope of under 1 eV in the volume is within the method's error, so even its sign is unsure."]}, "run_times": {"this_property": ["r²SCAN relaxation in a fixed cell, 8 runs (16 atoms, 192 k-points): from 13 s (1 step) to 43 s (7 steps) on 16 vCPUs (AMD EPYC), summing to 3.4 min.", "r²SCAN single point with band energies, 3 runs (16 atoms, 30 k-points, bands at 27 k-points): 20 to 22 s each on 4 vCPUs (AMD EPYC), summing to 62 s.", "Together these used 58 vCPU-minutes."]}}